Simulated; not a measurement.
{"formula": "C6H10N4O4", "space_group": "P-1", "property": "Bader charges", "method": {"name": "r²SCAN+rVV10, with Bader's analysis of the density", "program": "our DFT code", "known_error": "In our tests on over 100 crystals, our DFT code's and VASP's mean charges of an element differed by 0.01 e in the median, and by about 0.3 e at most, in perchlorates, where our DFT code's match a calculation with all the electrons."}, "notes": ["Sites are numbered by element in the order of the structure's list, and are given only where an element's atoms differ by 0.05 e or more.", "A Bader charge is not an oxidation state: in a salt it's usually smaller, and in an alloy it also counts how the atoms share the space.", "Our own script averages the atoms' charges, and gives any maximum of the density on a bond between two like atoms of a non-metal or metalloid to those atoms."], "caution": "The crystal's structure or ground state is in some doubt; see the notes after the results.", "values": {"mean_charges_e": {"C": 0.96, "H": 0.27, "O": -1.06, "N": -1.06}, "charges_of_unlike_sites_e": {"C1": 0.4, "C2": 0.3, "C3": 1.89, "C4": 1.45, "C5": 1.2, "C6": 0.51, "H1": 0.07, "H2": 0.06, "H3": 0.09, "H4": 0.1, "H5": 0.07, "H6": 0.09, "H7": 0.52, "H8": 0.52, "H9": 0.61, "H10": 0.61, "O1": -1.16, "O2": -1.24, "O3": -0.6, "O4": -1.25, "N1": -1.28, "N2": -1.32, "N3": -1.31, "N4": -0.34}, "mean_basin_volumes_Å3": {"C": 6.9, "H": 4.5, "O": 16.0, "N": 13.1}}, "structure": {"cell": {"a": 7.06, "b": 7.341, "c": 8.51, "alpha": 88.39, "beta": 85.49, "gamma": 68.49}, "sites": [["C", "2i", 0.1495, 0.1106, 0.1085], ["C", "2i", 0.1569, 0.574, 0.2419], ["C", "2i", 0.185, 0.8836, 0.3153], ["C", "2i", 0.248, 0.6276, 0.5072], ["C", "2i", 0.2735, 0.9509, 0.5523], ["C", "2i", 0.2928, 0.7596, 0.6097], ["H", "2i", -0.0038, 0.6298, 0.2177], ["H", "2i", 0.0408, 0.2363, 0.1731], ["H", "2i", 0.1146, 0.1135, 0.9867], ["H", "2i", 0.1976, 0.4292, 0.294], ["H", "2i", 0.2508, 0.5691, 0.1332], ["H", "2i", 0.3048, 0.1037, 0.1172], ["H", "2i", 0.2929, 0.2129, 0.5957], ["H", "2i", 0.3544, 0.0407, 0.7498], ["H", "2i", 0.3823, 0.423, 0.823], ["H", "2i", 0.4774, 0.2916, 0.9657], ["O", "2i", 0.1313, 0.9317, 0.1715], ["O", "2i", 0.2563, 0.4629, 0.5448], ["O", "2i", 0.3937, 0.7905, 0.8476], ["O", "2i", 0.405, 0.2954, 0.8722], ["N", "2i", 0.1949, 0.6997, 0.3564], ["N", "2i", 0.2181, 0.0082, 0.4054], ["N", "2i", 0.3066, 0.0789, 0.6404], ["N", "2i", 0.3527, 0.6844, 0.7512]], "relaxed_in": "r²SCAN+rVV10", "starting_structure": "a measured one from the Crystallography Open Database"}, "ground_state": {"method": "r²SCAN+rVV10", "program": "our DFT code", "energy_above_hull_meV_per_atom": 257, "magnetic_order": "none"}, "notes_on_the_results": {"notes": ["The remaining notes are on the crystal's structure and ground state.", "Its volume ends 9% smaller than in the measured structure from which it began. The calculation leaves out thermal and zero-point expansion.", "Another structure of this formula, a measured one (COD 4504947) in space group P-1 too, made of separate C₃H₃O₃N₃ and C₃H₇ON groups, lies 148 meV per atom below the crystal.", "In our tests on crystals of molecules, so narrow a gap in r²SCAN+rVV10 was typically 25 to 40% narrower than HSE06's, which may itself be too narrow."]}, "run_times": {"this_property": ["Our DFT code, r²SCAN+rVV10 single point with Bader charges (48 atoms, 120 k-points): 15 s on 16 vCPUs (AMD EPYC)."]}}